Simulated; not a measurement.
{"material": "amorphous SiO₂/largely crystalline HfO₂ with an oxide layer of 75% Al and 25% Ba", "family": "dipole layers between amorphous silica and largely crystalline hafnia", "design": {"dopant": "Ba", "codopant": "Al", "share": 75}, "added_cations_1e14_per_cm2": {"Al": 5.44, "Ba": 1.81}, "method": "Learned potentials made this structure. NEP89 quenched the two films, and PET-MAD relaxed them, and then, with every mass set to 25 u, melted the middle of the stack at 5000 K, held it at 3200 K for 4.5 ps, cooled it to 1400 K in 9 ps and then to 100 K, and relaxed it. r²SCAN at 500 eV (PAW, Γ point, dipole correction) then relaxed it for up to 12 steps, towards 0.12 eV/Å. Atoms tagged 0 stayed where the potentials put them, and those tagged 2 moved as one body. The undoped stacks' and crystalline oxides' values were calculated beforehand in the DFT code, with the same PAW files. A threshold shift is the vacuum step of a blank, which is the same stack with a layer of HfO₂, less this stack's.", "check_against_measurements": "This method missed its check: for six elements, differences between mean shifts were 0.32 V off, where 0.25 was allowed and predicting no change gives 0.44. That supports a large change's direction, and not its size. The other quantities are unchecked. Measured with Al alone, in other stacks: +40 mV for each 10¹⁴/cm² (Suarez-Segovia et al., IEEE Electron Device Letters), and +0.12 V for 0.56 nm of its oxide (Zheng et al., IEEE Transactions on Electron Devices, 2022). No measured shift was compared for Ba.", "limits": "There is no silicon channel, gate metal or fixed charge, and the layer was put at the interface by hand. The potentials have no explicit long-range electrostatics. PET-MAD's energies favour large dipoles more than r²SCAN's do, so it probably exaggerates differences between layers. The slab's free faces can set its gap. The melt's height is fixed by an assumed volume for each oxide, which the added thickness mostly repeats.", "note": "This is one small glass. Its step scatters from glass to glass by 0.6 to 1.2 V, depending on the layer, so only the mean of many is a prediction. A state's shares are as the DFT code divides it among the atoms, and another division would give other shares.", "zero_of_the_shifts": "The blank only adds HfO₂ to HfO₂, which should shift nothing, yet its vacuum step lies 0.26 ± 0.05 V from that of the stack with no layer, for an unknown cause. So the zero of these shifts is unsure by about that much, and those from the blank were mostly more negative than the measured ones.", "threshold_shift_of_all_cells_V": {"mean": -0.43, "standard_error": 0.08, "cells": 127, "mean_from_the_stack_with_no_layer": -0.165}, "r2SCAN": {"vacuum_step_hafnia_less_silica_eV": -0.768, "slab_gap_eV": 4.237, "highest_filled_state_shares": {"O": 0.95, "Si": 0.01, "Hf": 0.02, "Al": 0.01, "Ba": 0.01}, "lowest_empty_state_shares": {"O": 0.43, "Si": 0.01, "Hf": 0.56, "Al": 0.0, "Ba": 0.0}, "threshold_shift_V": -0.654, "largest_force_left_eV_per_angstrom": 0.117, "dopants": {"Al": {"effective_coordination_number": 4.29, "oxygen_bond_angstrom": 1.788, "share_of_its_oxygens_on_Si": 0.48, "share_of_its_oxygens_on_Hf": 0.56}, "Ba": {"effective_coordination_number": 6.2, "oxygen_bond_angstrom": 2.694, "share_of_its_oxygens_on_Si": 0.64, "share_of_its_oxygens_on_Hf": 0.45}}, "Si_O_Si_bridges": 40, "oxygens_on_one_Si": 16, "O_O_bonds": 0}, "structure_from_the_learned_potentials": {"cell_angstrom": [10.5, 10.5, 29.0], "elements": "O O Si O O O O O O Si Si O Si Si Si O O O Si O O O Si O O O Si Si O O Si O O O Si O Si O O Si O O O O O Si O Si O Si Si O O Si Si Si O O O O O Si O O O O Si Si O O O O Hf Hf O Hf O O Hf O Hf O O Hf Hf O Hf O Hf O O O O O O Hf O O O O O Hf O Hf O O Hf Hf O O Hf O O O O O O O O O Hf O O O O Hf O O Hf Hf Hf O O Hf O Hf Hf O O O O O Hf O O O Al O O O O O Al O Al Ba Al O O Ba O Al Al", "tags": "1000010001111101010001000001111010010001110111011001110010010001001010101112121211112221212222111111221111212121222121221211221211112222222211221111111111111111111", "positions_angstrom": [[5.38, 4.702, 10.333], [2.27, 1.735, 8.55], [4.449, 5.534, 6.352], [8.019, 7.15, 5.36], [8.524, 3.012, 6.584], [10.274, 5.163, 10.607], [5.318, 6.712, 5.611], [0.569, 9.319, 8.8], [6.514, 10.289, 7.85], [3.278, 0.876, 9.598], [1.669, 7.943, 14.868], [5.807, 8.676, 9.902], [10.374, 1.577, 15.007], [2.592, 0.336, 15.362], [6.81, 8.898, 8.667], [9.843, 2.623, 13.86], [5.598, 1.404, 5.987], [8.337, 9.028, 9.301], [6.651, 0.181, 6.252], [6.735, 7.722, 7.558], [9.37, 0.597, 8.003], [2.807, 1.667, 10.922], [8.494, 4.187, 7.697], [1.124, 5.967, 8.475], [9.398, 8.479, 7.051], [2.342, 7.92, 7.329], [1.857, 1.486, 6.962], [9.788, 3.604, 10.367], [4.847, 0.612, 10.112], [1.157, 5.601, 13.783], [8.453, 2.63, 12.951], [7.057, 4.287, 8.397], [4.891, 4.662, 12.972], [2.818, 5.676, 6.258], [5.484, 4.293, 8.742], [2.321, 3.321, 12.79], [4.62, 2.615, 6.485], [8.17, 0.663, 5.815], [8.886, 5.684, 7.281], [4.947, 9.668, 10.878], [0.049, 7.755, 15.168], [6.524, 6.61, 12.064], [1.88, 10.378, 6.73], [3.488, 9.234, 11.33], [1.381, 1.176, 14.632], [1.27, 5.656, 10.049], [4.791, 5.529, 7.948], [1.998, 3.014, 11.259], [5.754, 9.584, 12.356], [1.972, 9.331, 7.964], [1.638, 6.504, 7.009], [8.597, 3.273, 11.436], [3.844, 10.361, 14.497], [5.231, 5.64, 11.706], [9.27, 1.555, 6.68], [6.573, 7.714, 5.938], [1.475, 7.051, 10.819], [0.367, 1.914, 6.403], [4.869, 4.063, 5.752], [8.149, 1.019, 12.849], [4.868, 2.918, 8.086], [9.285, 6.987, 6.398], [3.149, 9.836, 8.956], [7.425, 3.515, 13.801], [9.59, 3.572, 8.725], [6.321, 9.27, 5.465], [8.124, 10.325, 13.945], [9.541, 9.507, 8.307], [0.462, 2.626, 10.856], [3.066, 2.214, 6.165], [2.264, 4.4, 10.367], [0.346, 6.641, 6.007], [6.703, 1.469, 18.274], [2.818, 4.684, 14.09], [10.095, 0.442, 20.015], [3.117, 0.608, 22.103], [6.606, 0.613, 19.998], [8.366, 9.7, 21.624], [4.742, 4.485, 19.42], [6.615, 7.295, 23.638], [8.296, 9.482, 19.583], [8.14, 2.862, 18.398], [10.213, 5.607, 20.089], [8.507, 4.535, 19.385], [10.116, 5.856, 22.114], [3.112, 4.482, 23.588], [8.37, 3.191, 23.211], [0.849, 8.04, 17.745], [4.868, 8.443, 23.208], [6.626, 5.204, 19.838], [1.368, 6.972, 21.822], [4.865, 1.727, 21.818], [4.867, 6.974, 21.82], [3.114, 9.732, 23.571], [2.137, 3.953, 15.81], [6.265, 8.787, 16.377], [5.581, 10.412, 17.574], [10.48, 3.082, 19.075], [6.571, 8.545, 19.545], [3.004, 3.231, 18.941], [10.115, 7.294, 23.637], [3.117, 5.855, 22.114], [2.954, 8.294, 19.21], [1.457, 4.277, 19.564], [2.68, 6.937, 15.653], [1.29, 5.66, 18.095], [6.616, 5.858, 22.111], [4.742, 9.377, 19.273], [10.12, 2.042, 23.631], [8.21, 8.527, 16.795], [8.367, 8.446, 23.209], [3.161, 5.64, 20.031], [8.372, 4.45, 21.631], [1.371, 1.726, 21.812], [1.362, 9.698, 21.624], [8.141, 8.838, 13.303], [6.619, 9.738, 23.58], [1.88, 8.174, 13.298], [4.872, 9.699, 21.625], [10.121, 4.484, 23.589], [1.331, 9.668, 19.429], [3.116, 2.038, 23.638], [5.368, 2.93, 18.166], [9.871, 8.283, 19.583], [4.862, 4.448, 21.632], [4.866, 3.191, 23.213], [4.796, 8.012, 17.54], [6.617, 4.485, 23.582], [3.613, 3.114, 16.878], [3.006, 6.882, 17.686], [10.108, 9.182, 16.61], [4.661, 3.522, 15.24], [8.365, 6.975, 21.82], [10.118, 0.607, 22.104], [6.616, 2.044, 23.634], [1.367, 8.442, 23.209], [6.616, 0.609, 22.106], [3.119, 7.292, 23.64], [10.116, 9.736, 23.579], [8.368, 1.726, 21.818], [0.571, 0.135, 17.782], [4.17, 5.256, 17.638], [1.369, 3.19, 23.21], [1.367, 4.446, 21.629], [5.385, 1.826, 13.054], [3.082, 0.187, 19.894], [6.504, 8.049, 13.08], [1.783, 9.419, 15.683], [3.92, 6.555, 11.769], [8.998, 5.836, 17.963], [9.479, 0.102, 14.91], [8.477, 0.331, 17.988], [10.369, 6.768, 18.684], [5.911, 7.878, 14.697], [5.288, 0.286, 13.686], [9.925, 7.042, 12.518], [5.665, 3.316, 13.81], [3.083, 1.222, 16.61], [6.735, 10.448, 14.836], [10.199, 4.826, 15.861], [10.06, 2.164, 16.457], [2.734, 7.786, 11.821], [9.894, 1.557, 18.268]]}, "structure_after_r2SCAN": {"cell_angstrom": [10.5, 10.5, 29.0], "elements": "O O Si O O O O O O Si Si O Si Si Si O O O Si O O O Si O O O Si Si O O Si O O O Si O Si O O Si O O O O O Si O Si O Si Si O O Si Si Si O O O O O Si O O O O Si Si O O O O Hf Hf O Hf O O Hf O Hf O O Hf Hf O Hf O Hf O O O O O O Hf O O O O O Hf O Hf O O Hf Hf O O Hf O O O O O O O O O Hf O O O O Hf O O Hf Hf Hf O O Hf O Hf Hf O O O O O Hf O O O Al O O O O O Al O Al Ba Al O O Ba O Al Al", "tags": "1000010001111101010001000001111010010001110111011001110010010001001010101112121211112221212222111111221111212121222121221211221211112222222211221111111111111111111", "positions_angstrom": [[5.353, 4.64, 10.326], [2.27, 1.735, 8.55], [4.449, 5.534, 6.352], [8.019, 7.15, 5.36], [8.524, 3.012, 6.584], [10.285, 5.131, 10.59], [5.318, 6.712, 5.611], [0.569, 9.319, 8.8], [6.514, 10.289, 7.85], [3.266, 0.87, 9.597], [1.602, 7.798, 14.734], [5.775, 8.657, 9.86], [10.348, 1.435, 14.81], [2.53, 0.165, 15.172], [6.81, 8.898, 8.667], [9.814, 2.492, 13.678], [5.598, 1.404, 5.987], [8.336, 9.026, 9.301], [6.651, 0.181, 6.252], [6.735, 7.722, 7.558], [9.37, 0.597, 8.003], [2.768, 1.616, 10.926], [8.494, 4.187, 7.697], [1.124, 5.967, 8.475], [9.398, 8.479, 7.051], [2.342, 7.92, 7.329], [1.857, 1.486, 6.962], [9.782, 3.582, 10.354], [4.841, 0.618, 10.073], [1.095, 5.547, 13.615], [8.395, 2.533, 12.83], [7.057, 4.287, 8.397], [4.884, 4.671, 12.957], [2.818, 5.676, 6.258], [5.484, 4.293, 8.742], [2.348, 3.319, 12.756], [4.62, 2.615, 6.485], [8.17, 0.663, 5.815], [8.886, 5.684, 7.281], [4.921, 9.665, 10.822], [-0.026, 7.643, 14.998], [6.554, 6.548, 11.947], [1.88, 10.378, 6.73], [3.466, 9.237, 11.289], [1.329, 0.981, 14.399], [1.283, 5.613, 10.033], [4.791, 5.529, 7.948], [1.987, 2.984, 11.252], [5.743, 9.555, 12.268], [1.972, 9.331, 7.964], [1.638, 6.504, 7.009], [8.544, 3.232, 11.347], [3.813, 10.231, 14.335], [5.231, 5.608, 11.67], [9.27, 1.555, 6.68], [6.573, 7.714, 5.938], [1.499, 7.02, 10.76], [0.367, 1.914, 6.403], [4.869, 4.063, 5.752], [8.092, 0.926, 12.685], [4.868, 2.918, 8.086], [9.285, 6.987, 6.398], [3.149, 9.836, 8.956], [7.388, 3.4, 13.724], [9.59, 3.572, 8.725], [6.321, 9.27, 5.465], [8.057, 10.248, 13.797], [9.541, 9.507, 8.307], [0.445, 2.604, 10.858], [3.066, 2.214, 6.165], [2.264, 4.348, 10.322], [0.346, 6.641, 6.007], [6.591, 1.339, 17.956], [2.776, 4.725, 14.051], [9.933, 0.311, 19.722], [2.969, 0.475, 21.805], [6.481, 0.492, 19.689], [8.219, 9.567, 21.326], [4.626, 4.35, 19.153], [6.468, 7.162, 23.339], [8.152, 9.36, 19.288], [8.011, 2.744, 18.086], [10.063, 5.484, 19.793], [8.354, 4.408, 19.091], [9.968, 5.722, 21.816], [2.965, 4.348, 23.29], [8.222, 3.058, 22.912], [0.795, 7.895, 17.537], [4.72, 8.31, 22.91], [6.492, 5.091, 19.566], [1.22, 6.839, 21.524], [4.717, 1.593, 21.519], [4.719, 6.841, 21.521], [2.967, 9.599, 23.273], [2.031, 3.839, 15.643], [6.142, 8.624, 16.224], [5.447, 10.282, 17.298], [10.329, 2.93, 18.852], [6.434, 8.42, 19.239], [2.866, 3.105, 18.715], [9.967, 7.161, 23.339], [2.969, 5.722, 21.816], [2.841, 8.175, 19.042], [1.296, 4.138, 19.28], [2.608, 6.742, 15.465], [1.119, 5.495, 17.797], [6.468, 5.725, 21.813], [4.604, 9.277, 19.03], [9.973, 1.908, 23.332], [8.097, 8.377, 16.609], [8.219, 8.312, 22.911], [3.01, 5.548, 19.701], [8.224, 4.317, 21.333], [1.223, 1.592, 21.514], [1.214, 9.564, 21.326], [8.082, 8.764, 13.162], [6.471, 9.604, 23.282], [1.841, 8.112, 13.188], [4.724, 9.565, 21.327], [9.974, 4.351, 23.29], [1.226, 9.534, 19.165], [2.969, 1.905, 23.339], [5.235, 2.774, 17.98], [9.695, 8.147, 19.239], [4.714, 4.315, 21.333], [4.718, 3.058, 22.914], [4.634, 7.872, 17.332], [6.469, 4.351, 23.284], [3.484, 2.946, 16.685], [2.88, 6.719, 17.568], [9.988, 9.04, 16.431], [4.63, 3.367, 15.14], [8.217, 6.841, 21.522], [9.971, 0.473, 21.806], [6.469, 1.911, 23.335], [1.219, 8.308, 22.91], [6.469, 0.476, 21.807], [2.971, 7.159, 23.342], [9.968, 9.602, 23.281], [8.22, 1.592, 21.519], [0.463, 0.001, 17.53], [4.071, 5.113, 17.383], [1.222, 3.057, 22.912], [1.219, 4.313, 21.331], [5.346, 1.776, 12.912], [2.942, 0.091, 19.608], [6.456, 7.992, 12.939], [1.769, 9.25, 15.556], [3.959, 6.571, 11.696], [8.845, 5.691, 17.666], [9.424, -0.019, 14.737], [8.37, 0.206, 17.672], [10.218, 6.619, 18.384], [5.82, 7.767, 14.521], [5.247, 0.25, 13.577], [9.899, 7.05, 12.391], [5.612, 3.249, 13.704], [2.964, 1.062, 16.428], [6.688, 10.378, 14.704], [10.036, 4.668, 15.591], [10.034, 2.048, 16.245], [2.742, 7.765, 11.748], [9.778, 1.413, 18.02]]}, "run_times": ["melt and quench of 2 cells with the learned potential PET-MAD, 64 runs (163 atoms): 2,420 to 5,878 s each on 4 vCPUs (AMD EPYC, Intel Xeon).", "r²SCAN relaxation, 127 runs (163 atoms): 106 to 1,000 s each on 16 vCPUs (AMD EPYC, Intel Xeon).", "HSE06 single point, 4 runs (163 atoms): 404 to 1,352 s each on 16 vCPUs (AMD EPYC, Intel Xeon)."]}